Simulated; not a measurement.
{"formula": "Rh9IrZn2", "space_group": "P4/mmm", "property": "Bader charges", "method": {"name": "r²SCAN, with Bader's analysis of the density", "program": "our DFT code", "known_error": "In our tests on over 100 crystals, our DFT code's and VASP's mean charges of an element differed by 0.01 e in the median, and by about 0.3 e at most, in perchlorates, where our DFT code's match a calculation with all the electrons."}, "notes": ["Sites are numbered by element in the order of the structure's list, and are given only where an element's atoms differ by 0.05 e or more.", "A Bader charge is not an oxidation state: in a salt it's usually smaller, and in an alloy it also counts how the atoms share the space.", "Our own script averages the atoms' charges, and gives any maximum of the density on a bond between two like atoms of a non-metal or metalloid to those atoms.", "Electrons between the atoms, as in an electride, count as an atom's unless the density has a maximum there.", "The values leave out spin–orbit coupling."], "structure": {"cell": {"a": 3.8, "c": 11.403}, "sites": [["Rh", "1a", 0, 0, 0], ["Rh", "2e", 0, 0.5, 0.5], ["Rh", "2g", 0, 0, 0.3334], ["Rh", "4i", 0, 0.5, 0.1648], ["Ir", "1c", 0.5, 0.5, 0], ["Zn", "2h", 0.5, 0.5, 0.335]], "relaxed_in": "r²SCAN", "starting_structure": "a calculated one from the Alexandria database"}, "values": {"mean_charges_e": {"Rh": -0.1, "Ir": -0.11, "Zn": 0.52}, "charges_of_unlike_sites_e": {"Rh1": 0.06, "Rh2": -0.19, "Rh3": -0.18, "Rh4": -0.06}, "mean_basin_volumes_Å3": {"Rh": 14.3, "Ir": 15.0, "Zn": 10.3}}, "ground_state": {"method": "r²SCAN", "program": "our DFT code", "energy_above_hull_meV_per_atom": 49, "magnetic_order": "none"}, "run_times": {"this_property": ["Our DFT code, r²SCAN single point with Bader charges (12 atoms, 486 k-points): 34 s on 4 vCPUs (Intel Xeon)."]}}